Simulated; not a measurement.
{"formula": "CuMg30FeO32", "space_group": "P4/mmm", "property": "a calculation that gave no result", "of": {"calculation": "a Mössbauer calculation", "settings": {"element": "Fe"}}, "method": {"name": "a Mössbauer calculation, for the crystal as relaxed in r²SCAN+U (U = 2.5 eV on Fe)", "program": "dft"}, "notes": ["The remaining notes are on the crystal's structure and ground state.", "r²SCAN binds monovalent Cu in oxides too weakly against divalent Cu and the metal, by about 0.1 eV for each Cu atom in our test against measurement. So it makes Cu₂O unstable against CuO and Cu, though the real one is stable.", "r²SCAN+U can choose the wrong magnetic order, or give one to a crystal that really has none."], "caution": "The crystal's structure or ground state is in some doubt; see the notes after the results.", "structure": {"cell": {"a": 8.408, "c": 8.449}, "sites": [["Cu", "1a", 0, 0, 0], ["Mg", "1c", 0.5, 0.5, 0], ["Mg", "1d", 0.5, 0.5, 0.5], ["Mg", "2e", 0, 0.5, 0.5], ["Mg", "2f", 0, 0.5, 0], ["Mg", "4j", 0.2494, 0.2494, 0], ["Mg", "4k", 0.2497, 0.2497, 0.5], ["Mg", "8s", 0.2495, 0, 0.251], ["Mg", "8t", 0.2499, 0.5, 0.2502], ["Fe", "1b", 0, 0, 0.5], ["O", "2g", 0, 0, 0.2618], ["O", "2h", 0.5, 0.5, 0.249], ["O", "4i", 0, 0.5, 0.2473], ["O", "4l", 0.247, 0, 0], ["O", "4m", 0.2588, 0, 0.5], ["O", "4n", 0.2492, 0.5, 0], ["O", "4o", 0.2511, 0.5, 0.5], ["O", "8r", 0.2495, 0.2495, 0.2495]], "relaxed_in": "r²SCAN+U (U = 2.5 eV on Fe)", "starting_structure": "a calculated one from the Materials Project"}, "ground_state": {"method": "r²SCAN+U", "program": "dft", "energy_above_hull_meV_per_atom": 20, "magnetic_order": "ferromagnetic", "kind_of_order_is_decided_in_this_method": false}, "notes_on_the_results": {"notes": ["The electrons settled in another state when they were calculated again.", "The remaining notes are on the crystal's structure and ground state.", "The magnetic order is undecided, since the lowest states are too close to rank with confidence.", "The crystal has moments on Cu, which has no U, and in our tests on such compounds so narrow a gap in r²SCAN+U was typically a seventh of HSE06's."]}, "run_times": {"this_calculation": ["r²SCAN single point, 2 runs (64 atoms, spin-polarised): 32 s (3×3×3 k-mesh) and 4.4 min (150 k-points) on 16 vCPUs.", "r²SCAN single point with electric field gradients (64 atoms, 180 k-points, spin-polarised): 21 min on 32 vCPUs (Intel Xeon).", "r²SCAN single point with electric field gradients, 3 runs (64 atoms, 5×5×5 k-mesh, spin-polarised): 74 s to 1.8 min each on 16 vCPUs (AMD EPYC), summing to 4.3 min.", "r²SCAN single point with electric field gradients, with its SCF unconverged (64 atoms, 5×5×5 k-mesh, spin-polarised): 8.4 min on 16 vCPUs (Intel Xeon).", "Together these used 16 vCPU-hours."]}}